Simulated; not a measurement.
{"formula": "HfTaFeCo", "space_group": "F-43m", "property": "plasma frequency and Fermi velocity", "method": {"name": "r²SCAN", "program": "The DFT code and BoltzTraP2 26.3.1", "known_error": "In our tests on 28 metals, its plasma frequencies missed the measured ones by 13% in the median and were mostly too high, most of all in the magnets Fe and FeSn, at 1.7 and 2.6 times the measured."}, "notes": ["BoltzTraP2 interpolated the bands from 286 irreducible k-points. The sums over the Fermi surface are at 300 K, without spin–orbit coupling. The plasma frequency is Drude's, unscreened. All electrons are taken to have one mean free path λ, which isn't calculated. Correlations that make electrons heavier are left out.", "These are the figures of the magnetic order that is given, and can change much with that order.", "The remaining notes are on the crystal's structure and ground state.", "r²SCAN puts the magnetic metals Cr, Fe and Co too low in energy beside many of their compounds, so one that has been made can seem unstable, most of all where that element is among its competing phases.", "r²SCAN can give a metal moments that are too large, or that the real one lacks, and can choose the wrong order."], "structure": {"cell": {"a": 6.217}, "sites": [["Hf", "4a", 0, 0, 0], ["Ta", "4b", 0.5, 0.5, 0.5], ["Fe", "4c", 0.25, 0.25, 0.25], ["Co", "4d", 0.75, 0.75, 0.75]], "relaxed_in": "r²SCAN", "starting_structure": "a calculated one from the Alexandria database"}, "values": {"plasma_frequency_eV": 3.98, "rms_fermi_velocity_1e5_m_per_s": 4.13, "resistivity_times_mean_free_path_1e-16_ohm_m2": 13.5, "spin_polarisation_of_current_percent": 47}, "ground_state": {"method": "r²SCAN", "program": "dft", "energy_above_hull_meV_per_atom": 86, "magnetic_order": "ferromagnetic"}, "notes_on_the_results": {"notes": ["The mean plasma frequency is 3.40 eV for the majority spin and 2.06 eV for the minority spin, which add in squares. In these sums the two spins have 0.42 and 0.11 states per eV and atom, with root-mean-square velocities of 3.99 and 4.60 × 10⁵ m/s. With one relaxation time, the current's spin polarisation is 47%, in favour of the majority spin."]}, "run_times": {"this_property": ["r²SCAN single point with band energies, 3 runs (4 atoms, 16×16×16 k-mesh, spin-polarised): from 62 s (bands at 56 k-points) to 70 s (bands at 286 k-points) on 4 vCPUs (Intel Xeon), summing to 3.3 min.", "r²SCAN single point with band energies, 2 runs (4 atoms, 16×16×16 k-mesh, bands at 320 k-points, spin-polarised): 35 to 38 s each on 16 vCPUs (Intel Xeon).", "BoltzTraP2, band interpolation and Boltzmann transport, 3 runs (4 atoms, 7 bands): from 7 s (56 irreducible k-points) to 9 s (286 irreducible k-points) on 4 vCPUs (AMD EPYC), summing to 23 s.", "Together these used 34 vCPU-minutes."]}}